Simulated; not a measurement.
{"formula": "K2SrCr2O8", "space_group": "R-3m", "property": "refractive index and optical absorption", "method": {"name": "r²SCAN by independent particles, moved to HSE06's gap, without excitons, local fields, phonons or spin–orbit coupling", "program": "dft", "known_error": "In our tests on 54 crystals with direct gaps over 1.2 eV, it missed the refractive index measured below the gap by 3% on average, while Abbe numbers were about a quarter too high, and absorption near the edge was often only half the measured."}, "notes": ["The chromate ion also absorbs light below this gap, by an excitation within the ion, so the gap is no edge of absorption. The onsets and the Abbe number are then too high, and the index too low.", "The onsets share the error of HSE06's gap. We have no test on chromates, and in our tests on 35 oxides of other early transition metals with wide gaps, HSE06 lay 1.0 eV above the measured edge of absorption on average.", "The remaining notes are on the crystal's structure and ground state.", "In a chromate or an alkali metal's vanadate, the gap in r²SCAN can be too wide, as four were by 15 to 23% in our tests."], "values": {"refractive_index_at_long_wavelengths": 1.94, "electronic_permittivity": 3.78, "refractive_index_at_589_nm": 2.01, "refractive_index_at_589_nm_by_polarisation": {"across c": 2.01, "along c": 2.0}, "birefringence_at_long_wavelengths": 0.009, "birefringence_at_589_nm": 0.012, "abbe_number": 20, "onset_of_direct_absorption_at_1_per_μm_eV": 4.46, "onset_above_band_gap_eV": 0.17, "onset_of_direct_absorption_at_10_per_μm_eV": 4.54, "direct_absorption_at_589_nm_per_μm": 0, "efficiency_of_an_ideal_solar_cell_0.5_μm_thick_by_direct_absorption_percent": 0.0}, "structure": {"cell": {"a": 5.641, "c": 21.055}, "sites": [["K", "6c", 0, 0, 0.1987], ["Sr", "3a", 0, 0, 0], ["Cr", "6c", 0, 0, 0.4011], ["O", "6c", 0, 0, 0.3238], ["O", "18h", 0.1591, 0.8409, 0.5735]], "relaxed_in": "r²SCAN", "starting_structure": "a calculated one from the Materials Cloud three-dimensional crystals database, as copied in the data set Massive Atomic Diversity"}, "ground_state": {"method": "r²SCAN", "program": "dft", "energy_above_hull_meV_per_atom": 0, "magnetic_order": "none"}, "notes_on_the_results": {"notes": ["Every transition is moved up by 1.17 eV, which makes the least direct gap 4.46 eV, as in HSE06. The band gap in HSE06 is 4.29 eV, and without phonons nothing is absorbed between the two.", "The transition across r²SCAN's least direct gap, at Γ, is weak: its Kane energy 2|p|²/m is 0.61 eV, as a mean over polarisations (0.92 across c and 0.00 along c). That is summed over the 2 transitions within about 0.03 eV of the lowest. The first transition at that point whose mean Kane energy is 1 eV or more lies 0.42 eV higher. But absorption is strong just above that gap, so the transition across the least direct gap doesn't describe the edge.", "Some polarisation reaches 1 per μm at 4.46 eV, and at 4.60 eV all of them do, a spread of 0.14 eV. By axis, it is first reached at 4.46 eV across c and 4.60 eV along c.", "Up to 11 eV, the mean ε₂, smoothed, has 5 peaks, of which the lowest in energy and the most prominent are 8.3 at 4.9 eV, 5.2 at 6.8 eV, 5.8 at 8.1 eV and 3.7 at 9.8 eV."]}, "run_times": {"this_property": ["HSE06 single point with band energies (13 atoms, 36 k-points, bands at 2 k-points): 33 s on 16 vCPUs (Intel Xeon).", "r²SCAN single point with independent-particle optics, 2 runs (13 atoms, 108 k-points): 11 s (1 k-point for the optics, 37 empty bands) and 7.9 min (57 empty bands) on 4 vCPUs (Intel Xeon).", "Together these used 41 vCPU-minutes."]}}